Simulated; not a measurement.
{"formula": "ErCo3Si2", "space_group": "Imma", "property": "relaxed structure and formation energy", "method": {"name": "r²SCAN", "program": "our DFT code", "known_error": "On compounds of trivalent lanthanides with 4f in the core in our tests, it missed measured volumes by 1.5% and five formation enthalpies by 0.1 eV per atom on average. Its competing phases and elements may have used one too. Put on one zero, their energies agreed within 0.13 meV per atom in nine of ten, but about one magnetic run in fifty ended in another state."}, "notes": ["A learned potential took the relaxation's first steps, and DFT finished it. No distortion of lower symmetry was looked for, except any that an order of spins or orbitals brings, so the crystal may be unstable against one.", "The hull is built from a list of measured and predicted phases of these elements, in the same method. Most of those were relaxed by a learned potential and then loosely by DFT, which in a few left the potential's cell as it was.", "The states at the Fermi level are averaged over about 0.1 eV.", "A label such as Co1 counts that element's sites, in the structure's order.", "The formation energy is relative to hcp Er (taken without spin, though weak 5d moments would lower it by about 20 meV per atom), ferromagnetic fcc Co (lower in r²SCAN than its usual form) and diamond Si.", "Our list of phases has no other structure of this formula, so none was compared.", "Er is calculated as trivalent, with its 4f electrons held in the core, so their moment and levels are left out. Its PAW file is pslibrary's, regenerated with an added f projector that was set by agreement with VASP.", "Holding 4f in the core leaves false steps in formation energy from one lanthanide to the next. The energy above the hull mostly cancels these steps. r²SCAN puts the magnetic metals Cr, Fe and Co too low in energy beside many of their compounds, so one that has been made can seem unstable, most of all where that element is among its competing phases. In our tests, the formation energies of CoSb, Co₂P, Zr₂Co, HfCo₂, FeGe, FeSi and Cr₃Si lay about 0.1 to 0.2 eV per atom above measured ones, but those of Pt's alloys with Cr or Fe (CrPt₃, FePt, FePt₃ and Fe₃Pt) lay about as far below. A frozen 4f shell overstates the lanthanides' contraction. In our r²SCAN tests against measured cells, insulators' volumes were typically 2% too large with Pr or Nd and 1 to 2% too small with Dy to Tm, against 0.5% too large with Y, La or Lu."], "structure": {"cell": {"a": 6.781, "b": 8.943, "c": 5.183}, "sites": [["Er", "4e", 0, 0.25, 0.715], ["Co", "4c", 0.25, 0.25, 0.25], ["Co", "8f", 0.2786, 0, 0], ["Si", "8h", 0, 0.08, 0.2028]], "relaxed_in": "r²SCAN", "before_relaxation": {"source": "a calculated one from the Materials Project", "space_group": "Imma", "cell": {"a": 6.777, "b": 8.95, "c": 5.188}, "sites": [["Er", "4e", 0, 0.25, 0.7152], ["Co", "4c", 0.25, 0.25, 0.25], ["Co", "8f", 0.2788, 0, 0], ["Si", "8h", 0, 0.0799, 0.2028]]}}, "values": {"formation_energy_eV_per_atom": -0.634, "energy_above_hull_meV_per_atom": 15, "band_gap_eV": 0.0, "states_at_fermi_level_per_eV_per_atom": 0.28, "unenhanced_sommerfeld_coefficient_mJ_per_K2_per_mol_of_atoms": 0.65, "density_g_per_cm3": 8.46, "volume_Å3_per_atom": 13.1, "magnetic_order_without_4f_moments": "none", "dimensions_of_bonding": 3, "is_polar": false, "nearest_neighbours_Å": {"Co–Si": 2.27, "Er–Co": 2.91}, "neighbours": {"Er": "12 Co at 2.91 to 3.28 Å, 6 Si (2 at 2.95, 2 at 2.98 and 2 at 3.06 Å) and 2 Er at 3.41 Å", "Co1": "4 Si at 2.29 Å, 4 Co at 2.59 Å and 4 Er (2 at 2.95 and 2 at 3.25 Å)", "Co2": "4 Si (2 at 2.27 and 2 at 2.28 Å), 4 Co (2 at 2.59 and 2 at 2.62 Å) and 4 Er (2 at 2.91 and 2 at 3.28 Å) [1 more Co at 3.00 Å]", "Si": "6 Co (2 at 2.27, 2 at 2.28 and 2 at 2.29 Å), 1 Si at 2.54 Å and 3 Er (1 at 2.95, 1 at 2.98 and 1 at 3.06 Å) [1 more Si at 3.04 Å]"}, "lowest_mixture_of_other_formulas": [{"formula": "ErCo2Si2", "space_group": "I4/mmm", "share_of_atoms": 0.833, "formation_energy_eV_per_atom": -0.778, "structure_is_from": "the Materials Project"}, {"formula": "Co", "share_of_atoms": 0.167}], "energy_above_that_mixture_meV_per_atom": 15}, "notes_on_the_results": {"notes": ["The relaxed crystal is itself among the listed phases, one from the Materials Project, and the Materials Project or the COD lists a sample in its space group.", "No lower state came from starting with parallel or opposed spins.", "It has no gap, as the valence and conduction bands overlap, by at least 0.68 eV."]}, "run_times": {"relaxation_and_ground_state": ["The learned potential PET-OMat, first guess at the structure, which DFT may not use (12 atoms): 9 s on 4 vCPUs (Intel Xeon).", "Our DFT code, r²SCAN single point, 7 runs (12 atoms): from 10 s (240 k-points, light settings) to 25 s (240 k-points, spin-polarised, light settings) on 4 vCPUs (AMD EPYC), summing to 2.1 min.", "Our DFT code, r²SCAN single point, 10 runs: from 9 s (12 atoms, 600 k-points) to 43 s (24 atoms, 128 k-points, spin-polarised, light settings) on 16 vCPUs (AMD EPYC), summing to 3.4 min.", "Our DFT code, r²SCAN relaxation (12 atoms, 288 k-points, 6 steps): 11 s on 16 vCPUs (AMD EPYC).", "Our DFT code, r²SCAN single point with band energies, 2 runs (12 atoms, 288 k-points): 14 s (bands at 231 k-points) and 29 s (bands at 724 k-points) on 16 vCPUs (AMD EPYC).", "Our DFT code, r²SCAN single point with band energies, 2 runs (12 atoms, 288 k-points): 13 s (bands at 13 k-points) and 15 s (bands at 15 k-points) on 4 vCPUs (AMD EPYC).", "Together these used 80 vCPU-minutes."]}}